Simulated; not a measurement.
{"formula": "Ge4Se9", "space_group": "Pca2_1", "property": "surface energy and band edges", "of": {"face": "(0 0 1)", "terminations": ["2 Se, with 2 Se at 0.28 Å and Ge at 1.39 Å beneath it as cut", "Se, with Se at 0.48 Å and Se at 0.61 Å beneath it as cut"]}, "method": {"name": "r²SCAN+rVV10 on a slab", "program": "dft"}, "notes": ["The cut breaks no bond between nearest neighbours.", "The slab's two sides differ, so its energy and stress are their means, and any pair of numbers is in the order of the terminations.", "The slab is bare and stoichiometric. A learned potential (PET-OMat) chose its cut.", "The remaining notes are on the crystal's structure and ground state.", "The gap in r²SCAN+rVV10 is typically 20 to 30% too narrow, by our tests."], "caution": "Some of these results are doubtful; see the notes after them.", "structure": {"cell": {"a": 17.842, "b": 7.03, "c": 12.094}, "sites": [["Ge", "4a", 0.0418, 0.1752, 0], ["Ge", "4a", 0.145, 0.6793, 0.498], ["Ge", "4a", 0.1691, 0.8101, 0.9217], ["Ge", "4a", 0.2261, 0.308, 0.934], ["Se", "4a", 0.0082, 0.329, 0.8312], ["Se", "4a", 0.0436, 0.8386, 0.9793], ["Se", "4a", 0.0525, 0.7569, 0.6317], ["Se", "4a", 0.1093, 0.8286, 0.3295], ["Se", "4a", 0.149, 0.2954, 0.0922], ["Se", "4a", 0.1466, 0.341, 0.4809], ["Se", "4a", 0.1774, 0.5366, 0.8083], ["Se", "4a", 0.2157, 0.0538, 0.8058], ["Se", "4a", 0.2432, 0.7878, 0.0811]], "relaxed_in": "r²SCAN+rVV10", "starting_structure": "a measured one from the Crystallography Open Database", "slab": {"atoms": 104, "thickness_A": 24.2, "surface_cell": {"a": 7.03, "b": 17.84, "gamma": 90.0}}}, "values": {"mean_surface_energy_J_per_m2": null, "ionisation_energy_eV": null, "electron_affinity_eV": null}, "ground_state": {"method": "r²SCAN+rVV10", "program": "dft", "energy_above_hull_meV_per_atom": 6, "magnetic_order": "none"}, "notes_on_the_results": {"notes": ["As cut, the slab has an electric field inside, from a polar cut or from charge that passes between its sides, and it wasn't relaxed. Another termination of this face needn't have one. Such a field tilts a slab's levels, and makes its energy depend on its thickness. So its figures are unreliable, and none is given as a value."], "on_the_method": {"known_error": "None applies, since it gives no value."}}, "run_times": {"this_property": ["The learned potential PET-OMat, first guess at the structure, which DFT may not use (52 atoms): 16 s on 4 vCPUs (Intel Xeon).", "The learned potential PET-OMat, screening and relaxations of candidate slabs, 2 runs: 6.0 min (at most 128 atoms, 9 faces) and 8.0 min (at most 175 atoms, 3 faces) on 16 vCPUs.", "r²SCAN+rVV10 single point (104 atoms, 6 k-points, cell with vacuum): 2.4 min on 16 vCPUs (AMD EPYC).", "r²SCAN+rVV10 single point (52 atoms, 12 k-points): 1.9 min on 4 vCPUs (Intel Xeon 6975P-C).", "r²SCAN+rVV10 single point with band energies, 2 runs (52 atoms, bands at 1 k-point): 20 s (8 k-points) and 22 s (6 k-points) on 16 vCPUs (AMD EPYC).", "HSE06 single point (52 atoms, 4 k-points): 49 s on 32 vCPUs (AMD EPYC).", "Together these used 5.2 vCPU-hours."]}}